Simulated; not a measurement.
{"formula": "LuYO2(O2)", "space_group": "Cm", "property": "dielectric response", "method": {"name": "r²SCAN perturbation theory, at 0 K", "program": "dft", "known_error": "In our tests against measurements, in r²SCAN, electronic permittivities of main-group and closed-shell compounds were typically 4% too high (65 crystals), and static ones under 20 were 4% off (85, mostly measured at room temperature)."}, "notes": ["The indices and the reflectance, at normal incidence, hold well below the gap and above the vibrations, and the polarisability is by Clausius and Mossotti's relation. A single permittivity is a mean over directions, and the single index and the reflectance follow from the mean electronic permittivity. The principal indices are listed lowest first, and the birefringence is their spread.", "Tensors have x along a and y in the plane of a and b, and a Born tensor is that of the atom at its site's listed position, with a row for each direction of the field. An element's sites are numbered in the structure's order.", "The listed frequencies are harmonic, at Γ and transverse, with each degenerate set given once. Stability away from Γ wasn't calculated.", "The static permittivity is for a cell that keeps its shape, so it leaves out any part from a piezoelectric strain.", "The remaining notes are on the crystal's structure and ground state.", "The gap in r²SCAN is typically 20 to 30% too narrow, by our tests."], "values": {"static_permittivity": 11.0, "electronic_permittivity": 3.92, "ionic_permittivity": 7.05, "refractive_index": 1.98, "principal_refractive_indices": [1.926, 1.933, 2.079], "birefringence": 0.153, "reflectance_below_the_gap": 0.108, "electronic_polarisability_Å3_per_formula_unit": 8.83, "static_permittivity_tensor": [[11.4, 0, -0.3], [0, 10.4, 0], [-0.3, 0, 11.1]], "electronic_permittivity_tensor": [[4.2, 0, -0.24], [0, 3.71, 0], [-0.24, 0, 3.86]], "born_charges_e": [{"site": "Lu", "mean": 3.58, "tensor": [[3.64, 0, 0.03], [0, 3.57, 0], [0.07, 0, 3.53]]}, {"site": "Y", "mean": 3.7, "tensor": [[3.72, 0, -0.04], [0, 3.65, 0], [0.07, 0, 3.74]]}, {"site": "O1", "mean": -2.38, "tensor": [[-2.57, 0, 0.12], [0, -2.31, 0], [0.09, 0, -2.25]]}, {"site": "O2", "mean": -2.32, "tensor": [[-2.56, 0, 0.13], [0, -2.25, 0], [0.11, 0, -2.14]]}, {"site": "O3", "mean": -1.24, "tensor": [[-1.01, 0, -0.2], [0, -1.34, 0], [-0.23, 0, -1.38]]}, {"site": "O4", "mean": -1.35, "tensor": [[-1.22, 0, -0.05], [0, -1.32, 0], [-0.11, 0, -1.5]]}], "infrared_active_frequencies_cm-1": [122, 128, 235, 253, 283, 307, 366, 370, 399, 427, 438, 463, 469, 477, 909], "permittivity_that_each_adds": [0.01, 0.01, 0.1, 1.43, 1.48, 2.19, 0.04, 0.01, 0.71, 0.86, 0.04, 0.03, 0.13, 0.02, 0.0], "other_optical_frequencies_cm-1": [], "highest_polar_longitudinal_frequency_cm-1": 909}, "structure": {"cell": {"a": 6.77, "b": 3.65, "c": 6.103, "beta": 96.04}, "sites": [["Lu", "2a", 0, 0, 0], ["Y", "2a", 0.3635, 0, 0.457], ["O", "2a", 0.0346, 0, 0.3693], ["O", "2a", 0.327, 0, 0.0773], ["O", "2a", 0.5872, 0, 0.7842], ["O", "2a", 0.7745, 0, 0.6817]], "relaxed_in": "r²SCAN", "starting_structure": "a calculated one from the Alexandria database"}, "ground_state": {"method": "r²SCAN", "program": "dft", "energy_above_hull_meV_per_atom": 17, "magnetic_order": "none"}, "notes_on_the_results": {"notes": ["Of the 7.05 that the ions add to the mean permittivity, 2.19 comes from the vibration at 307 cm⁻¹ (kinetic energy 74% O and 24% Y), 1.48 from that at 283 cm⁻¹ (85% O and 10% Y) and 1.43 from that at 253 cm⁻¹ (86% O). The lowest vibration that adds 0.1 or more is at 235 cm⁻¹ (47% Y, 43% Lu and 10% O), and adds 0.10. The polar vibrations' mean frequency, weighted by what each adds and taken over inverse squares, is 303 cm⁻¹.", "The lowest optical vibration's kinetic energy is 53% Y and 38% Lu, and the highest one's 100% O."]}, "run_times": {"this_property": ["r²SCAN DFPT Γ-point phonons, permittivity and Born charges with their ground state (6 atoms, 128 k-points, further k-points of its own for the field's response): 22 s on 4 vCPUs (Intel Xeon 6975P-C)."]}}